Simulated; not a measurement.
{"formula": "RbTlHg2Br6", "space_group": "C2/c", "property": "electric field gradients and quadrupole couplings", "method": {"name": "r²SCAN+rVV10", "program": "dft", "known_error": "These runs use's own PAW data, which differ from the ground state's."}, "notes": ["The gradients are for atoms at rest. Vzz is the tensor's principal value of largest size. A coupling is the size of eQVzz/h, for the isotope's tabulated quadrupole moment Q (Stone, IAEA, INDC(NDS)-0833, 2021). A site's number counts its element's sites in the structure's order.", "Spin–orbit coupling is left out, which can move the gradients at and beside Tl and Hg. In our tests it moved some heavy elements' by next to nothing, and Bi's in Bi₂Se₃ by over half.", "We haven't compared a gradient at Tl and Hg with measurement, so the known error doesn't cover it.", "The remaining notes are on the crystal's structure and ground state.", "Without spin–orbit coupling, the gap in r²SCAN+rVV10 of a halide of Tl or Pb is typically about 10% too narrow."], "caution": "Some of these results are doubtful; see the notes after them.", "values": {"sites": {"Rb": {"Vzz_1e21_V_per_m2": -3.7, "asymmetry": 0.3, "isotope": "87Rb", "quadrupole_coupling_size_MHz": 11.9, "highest_NQR_line_MHz": 6.05}, "Tl": {"Vzz_1e21_V_per_m2": 8.38, "asymmetry": 0.99}, "Hg": {"Vzz_1e21_V_per_m2": 36.6, "asymmetry": 0.64, "Vzz_axis": "at 88° to its shortest bond (to Br)", "isotope": "201Hg", "quadrupole_coupling_size_MHz": 343, "highest_NQR_line_MHz": 183}, "Br1": {"Vzz_1e21_V_per_m2": 37.5, "asymmetry": 0.09, "isotope": "79Br", "quadrupole_coupling_size_MHz": 280, "highest_NQR_line_MHz": 140}, "Br2": {"Vzz_1e21_V_per_m2": 20.2, "asymmetry": 0.38, "isotope": "79Br", "quadrupole_coupling_size_MHz": 151, "highest_NQR_line_MHz": 77.1}, "Br3": {"Vzz_1e21_V_per_m2": 40.5, "asymmetry": 0.07, "isotope": "79Br", "quadrupole_coupling_size_MHz": 302, "highest_NQR_line_MHz": 151}}}, "structure": {"cell": {"a": 15.228, "b": 11.198, "c": 8.819, "beta": 110.96}, "sites": [["Rb", "4e", 0, 0.1662, 0.25], ["Tl", "4e", 0, 0.6705, 0.25], ["Hg", "8f", 0.248, 0.4196, 0.1229], ["Br", "8f", 0.0951, 0.096, 0.6447], ["Br", "8f", 0.1639, 0.2063, 0.0949], ["Br", "8f", 0.1339, 0.4298, 0.4432]], "relaxed_in": "r²SCAN+rVV10", "starting_structure": "a calculated one from the Alexandria database"}, "ground_state": {"method": "r²SCAN+rVV10", "program": "dft", "energy_above_hull_meV_per_atom": 57, "magnetic_order": "none"}, "notes_on_the_results": {"notes": ["Where the asymmetry is near 1, Vzz's sign and axis say little.", "The remaining notes are on the crystal's structure and ground state.", "The crystal's relaxation moved far from the starting structure."]}, "run_times": {"this_property": ["r²SCAN+rVV10 single point with electric field gradients (20 atoms, 60 k-points): 99 s on 4 vCPUs (Intel Xeon)."]}}